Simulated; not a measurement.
{"material": "amorphous SiO₂", "defect": "Ag in place of Si", "method": "These results are calculated by density functional theory, in the hybrid HSE06 unless a key names another functional. The film is modelled by 6 periodic cells, with no surface, which were chosen from 12 for a low energy, a wide gap and few dangling bonds. First the learned potential PET-MAD-S 1.6 quenched them from the melt at about 80 K/ps, with springs to keep hot anions from pairing. r²SCAN then aged each by keeping whichever of over 100 local disturbances lowered it, and r²SCAN+rVV10 relaxed it to zero stress. Plain r²SCAN then relaxed its atoms once more. Each site is a random Si atom of a cell. The film only relaxes about the defect, and isn't melted or annealed with it, so an impurity that was there during growth may be bonded otherwise. Our plane-wave PAW DFT code relaxed each charge at fixed volume and spin, first in r²SCAN (500 eV) from distorted starts and from the neighbouring charges' structures, and then in HSE06 (450 eV) from the best of those, at the k-point (¼, ¼, ¼), with Γ too for the band edges. Spin–orbit coupling and zero-point motion are left out. Charged cells have Kumagai and Oba's correction, and vertical levels that of Gake et al., both in our own code, with the film's dielectric constants from perturbation theory in r²SCAN, at Γ in one to three of its cells. A carrier that is trapped away from the defect gets a point charge of its own, even in a neutral cell. Where such a neutral has one pair and no spin, the defect's point charge is shifted by the dipole of the ions' moves. With a distant carrier the correction is rough, and can be off by more than the error stated below.", "known_error": "In our tests, mostly on vacancies, H and main-group guests in oxides and nitrides, a site's thermodynamic level in HSE06 moved by 0.05 eV in VASP at the same structures (root mean square), by 0.2 in a cell four times as large, and by 0.2 with 60% more starts, which moved a mean of six sites by 0.1. Most hardly moved, and a few by 1 eV or more. Those starts moved HSE06's vertical levels by 0.4 eV, and formation energies in both HSE06 and r²SCAN by 0.2, apart from two sites in Si₃N₄. Where we compared them, HSE06's gaps of such cells lay from about 1.5 eV under measured ones (SiO₂ and AlN) to about 1 over (Nb₂O₅), so whether a level near an edge is in a real film's gap isn't settled.", "check_against_measurements": "In HSE06, eleven vertical levels in amorphous oxides were 0.9 eV from measured absorption, photoemission and detrapping energies (root mean square), which misses our bar of 0.6, though an absorption also has the attraction that these leave out. The error in a change was 1.2 eV, against 2.1 for predicting none. HSE06's thermodynamic levels in two silicate glasses failed against redox potentials in melts: under 80% of pairs were in order, and changes were worse than predicting none. A melt compensates each charge and these cells don't, and the errors follow the defect's charge, by about 1 eV for each unit.", "warnings": ["Some of these results are doubtful; see the notes after them."], "definitions": "A level is the Fermi level at which two relaxed charges are equal in energy, whatever barrier lies between them. A vertical level keeps the atoms of its first charge, and has no attraction between electron and hole. Each method's edges are its own highest filled and lowest empty levels of the same cell with nothing added. They can be tail states, and they and the film's own traps can lie on the miscoordinated atoms that a fast quench leaves. U is the level at which a charge gains an electron less that at which it loses one. It is given only at sites where every carrier is on or beside the defect, and the spin on the Ag changes in both steps with no bond between anions made or broken, so its mean needn't be the difference of the mean levels. A carrier counts as spread if under about half of it lies in a sphere of 15 atoms' volume. So small a cell can't hold a shallow, hydrogen-like state. A state with no unpaired electron is spin-restricted. Some vertical levels' final states were also tried with two unpaired electrons, of parallel or opposed spins, and the lowest that is on or beside the defect counts. Each method has its own state of each charge, which is the lowest that it found before any correction, except that one with a spread carrier has to be 0.7 eV lower to count, and one with a carrier trapped elsewhere 0.5 eV. Charges that weren't tried can be lower, as the film itself can trap further carriers. A bond is any contact within 0.45 Å of the covalent radii's sum that no third atom bridges at over 80°. But two cations, or two anions, that have two N or O neighbours in common count as bonded only if they share a filled orbital near the gap. Formation energies have the Fermi level at the method's own valence edge, and exchange atoms with fcc Ag and Si. They leave out what the glass itself gained, where undoing the defect shows a gain. If the Ag held all the change, its formal valence would be the charge plus 4. An atom's spin or share is that in its Voronoi cell. Where a state lists contacts between the film's cations, two that have an N or O neighbour in common appear only if they share a filled orbital near the gap. A real bond can be missing from that list.", "charges_tried": ["0", "−1", "−2"], "charges_left_out_as_too_large_for_the_cell": ["−3"], "site": "1 of 6", "place_angstrom": [6.88, 4.48, 10.05], "bonds_of_the_Si_that_was_there_in_r2scan": "O at 1.61, O at 1.62, O at 1.62, O at 1.63 Å", "the_host_cells_atoms_by_number_of_bonds_in_r2scan": {"O": {"2": 72}, "Si": {"4": 36}}, "structure_before_relaxing_made_from_the_r2scan_host": {"lattice_angstrom": [[11.376, -0.183, 0.083], [-0.183, 11.779, 0.377], [0.083, 0.377, 11.96]], "positions_angstrom": {"O1": [1.97, 9.82, 11.91], "O2": [2.3, 9.64, 4.19], "O3": [10.48, 2.21, 10.49], "O4": [1.3, 4.61, 3.98], "O5": [5.87, 3.27, 6.01], "O6": [4.55, 8.43, 3.78], "O7": [4.61, 11.02, 4.01], "O8": [11.03, 9.3, 10.87], "O9": [1.16, 7.24, 3.78], "O10": [1.61, 10.75, 9.49], "O11": [3.93, 6.27, 11.7], "O12": [4.97, 10.13, 6.44], "O13": [10.45, 5.49, 7.13], "O14": [9.49, 6.19, 12.12], "O15": [6.29, 6.56, 4.25], "O16": [8.74, 8.62, 4.32], "O17": [3.85, 6.69, 9.14], "O18": [0.23, 9.35, 2.57], "O19": [5.28, 1.68, 1.22], "O20": [6.49, 10.69, 10.13], "O21": [9.2, 9.83, 6.56], "O22": [8.81, 4.47, 2.39], "O23": [4.32, 10.02, 8.95], "O24": [0.41, 2.1, 4.07], "O25": [6.4, 5.69, 6.76], "O26": [2.71, 11.08, 7.15], "O27": [5.01, 6.68, 1.91], "O28": [6.47, 3.86, 8.61], "O29": [10.86, 10.85, 0.69], "O30": [0.01, 9.15, 5.22], "O31": [6.12, 5.9, 10.27], "O32": [1.33, 6.48, 8.06], "O33": [1.57, 1.25, 7.79], "O34": [4.58, 4.18, 1.63], "O35": [8.68, 10.7, 11.4], "O36": [2.53, 0.57, 12.23], "O37": [7.26, 2.81, 3.79], "O38": [0.4, 1.68, 1.44], "O39": [8.39, 0.94, 9.36], "O40": [8.34, 3.88, 6.79], "O41": [9.13, 7.06, 2.36], "O42": [0.98, 3.34, 6.29], "O43": [11.14, 4.56, 11.08], "O44": [3.51, 9.99, 1.9], "O45": [5.22, 8.38, 10.73], "O46": [10.27, 3.97, 5.01], "O47": [10.62, 11.44, 3.35], "O48": [2.98, 8.46, 7.41], "O49": [6.85, 8.41, 2.46], "O50": [8.49, 4.7, 10.19], "O51": [8.59, 6.02, 5.35], "O52": [1.84, 8.19, 9.87], "O53": [10.85, 8.11, 7.69], "O54": [10.34, 6.46, 9.56], "O55": [6.0, 0.86, 5.24], "O56": [10.48, 1.89, 7.87], "O57": [2.49, 5.82, 1.98], "O58": [6.36, 3.37, 11.1], "O59": [7.77, 2.43, 1.17], "O60": [2.82, 2.29, 1.79], "O61": [9.56, 1.97, 2.91], "O62": [0.11, 10.85, 7.28], "O63": [9.08, 9.69, 2.03], "O64": [10.58, 11.65, 9.97], "O65": [0.95, 3.55, 8.92], "O66": [7.04, 0.82, 11.59], "O67": [11.23, 5.51, 2.11], "O68": [4.67, 2.54, 3.69], "O69": [4.29, 10.86, 11.42], "O70": [7.08, 10.49, 5.05], "O71": [1.66, 2.88, 11.32], "O72": [7.17, 8.11, 6.27], "Si73": [8.43, 8.43, 2.76], "Si74": [10.99, 1.27, 2.9], "Si75": [2.52, 7.44, 8.6], "Si76": [9.83, 5.47, 10.72], "Si77": [10.29, 10.69, 11.25], "Si78": [1.83, 1.63, 0.7], "Si79": [5.08, 9.95, 10.34], "Si80": [6.75, 4.14, 7.05], "Si81": [5.96, 2.37, 4.67], "Si82": [9.43, 4.84, 6.08], "Si83": [3.73, 9.78, 3.46], "Si84": [5.6, 11.08, 5.29], "Si85": [8.33, 2.94, 2.59], "Si86": [7.11, 6.62, 5.65], "Si87": [11.09, 6.58, 8.14], "Si88": [2.96, 10.51, 0.49], "Si89": [1.41, 11.43, 8.04], "Si90": [4.35, 2.66, 2.11], "Si91": [10.75, 9.39, 6.72], "Si92": [0.4, 3.38, 10.44], "Si93": [3.75, 9.9, 7.46], "Si94": [4.8, 6.82, 10.46], "Si95": [0.4, 3.55, 4.8], "Si96": [1.25, 9.54, 10.5], "Si97": [0.92, 8.83, 3.95], "Si98": [9.98, 1.26, 9.28], "Si99": [6.57, 1.88, 0.26], "Si100": [9.66, 5.68, 1.75], "Si101": [1.19, 5.85, 2.94], "Si102": [0.66, 2.57, 7.66], "Si103": [8.03, 9.31, 5.59], "Si104": [5.67, 7.51, 3.1], "Si105": [7.53, 11.69, 10.82], "Si106": [10.56, 10.31, 2.19], "Si107": [3.94, 5.63, 1.33], "Ag108": [6.88, 4.48, 10.05]}}, "gap_in_hse06_ev": 7.56, "gap_in_r2scan_ev": 6.42, "levels": [{"charges": "0/−1", "above_valence_edge_in_hse06_ev": 2.49, "below_conduction_edge_in_hse06_ev": 5.07, "above_valence_edge_in_r2scan_ev": 1.61, "notes_on_hse06": ["Here the spin changes on the atoms beside the Ag, and hardly on the Ag itself."]}, {"charges": "−1/−2", "above_valence_edge_in_hse06_ev": 4.52, "below_conduction_edge_in_hse06_ev": 3.04, "above_valence_edge_in_r2scan_ev": 3.86}], "vertical_levels": [{"from_charge": "0", "to_charge": "−1", "above_valence_edge_in_hse06_ev": 3.87, "below_conduction_edge_in_hse06_ev": 3.69}, {"from_charge": "−1", "to_charge": "0", "above_valence_edge_in_hse06_ev": 1.23, "below_conduction_edge_in_hse06_ev": 6.33}, {"from_charge": "−1", "to_charge": "−2", "above_valence_edge_in_hse06_ev": 5.9, "below_conduction_edge_in_hse06_ev": 1.66}, {"from_charge": "−2", "to_charge": "−1", "above_valence_edge_in_hse06_ev": 3.34, "below_conduction_edge_in_hse06_ev": 4.23}], "states_in_hse06": [{"charge": "0", "unpaired_electrons": 1, "carriers": "on or beside the defect", "lowest_of_the_charges_tried_at_fermi_levels": "below 2.49 eV", "formation_energy_in_r2scan_ev": 12.42, "bonds_of_the_added_Ag": "O at 1.92, O at 1.93, O at 1.96 Å", "atoms_with_most_spin": [{"atom": "O50", "spin": 0.93, "from_the_added_atom_angstrom": 2.9, "bonds": "Si at 1.67 Å"}], "other_minima": [{"uncorrected_energy_over_this_in_hse06_ev": 0.37, "unpaired_electrons": 1}, {"uncorrected_energy_over_this_in_hse06_ev": 0.38, "unpaired_electrons": 3}], "unpaired_electrons_tried_in_either_method": [1, 3], "starts": {"HSE06": 7, "r²SCAN": 20}, "largest_force_ev_per_angstrom": 0.046, "relaxed_positions_of_atoms_that_moved_over_0.15_angstrom": {"O3": [10.67, 2.32, 10.67], "O4": [1.08, 4.64, 4.08], "O5": [5.95, 3.37, 5.91], "O11": [3.94, 6.42, 11.75], "O14": [9.7, 6.18, 12.09], "O15": [6.23, 6.56, 4.41], "O19": [5.29, 1.48, 1.4], "O20": [6.5, 10.83, 10.2], "O22": [8.94, 4.41, 2.29], "O23": [4.38, 10.24, 8.88], "O24": [0.1, 2.16, 4.04], "O25": [6.26, 5.76, 6.93], "O27": [5.04, 6.4, 2.08], "O28": [5.83, 3.67, 8.52], "O31": [6.16, 6.24, 10.25], "O32": [1.41, 6.55, 7.89], "O34": [4.53, 4.01, 1.3], "O35": [8.72, 10.5, 11.35], "O36": [2.45, 0.47, 12.39], "O39": [8.48, 1.04, 9.75], "O40": [8.19, 3.99, 7.15], "O42": [0.83, 3.29, 6.3], "O43": [11.6, 4.67, 11.16], "O44": [3.6, 9.87, 1.81], "O45": [5.07, 8.59, 10.74], "O46": [10.04, 3.92, 5.19], "O48": [3.11, 8.53, 7.39], "O50": [9.08, 4.52, 10.11], "O51": [8.49, 6.03, 5.58], "O54": [10.59, 6.52, 9.59], "O55": [6.0, 0.94, 5.07], "O56": [10.45, 1.96, 8.08], "O57": [2.52, 5.61, 2.08], "O58": [6.06, 2.45, 10.84], "O59": [7.52, 2.67, 0.97], "O60": [2.82, 2.18, 1.91], "O61": [9.38, 1.82, 2.56], "O64": [10.63, 11.73, 10.12], "O65": [1.1, 3.52, 8.95], "O66": [7.25, 0.51, 12.03], "O68": [4.68, 2.75, 3.66], "O69": [4.23, 11.06, 11.37], "O71": [1.87, 2.81, 11.38], "Si74": [10.85, 1.26, 2.82], "Si76": [10.26, 5.49, 10.77], "Si79": [5.05, 10.15, 10.32], "Si80": [6.56, 4.18, 7.17], "Si82": [9.29, 4.83, 6.3], "Si85": [8.26, 2.95, 2.39], "Si86": [7.01, 6.66, 5.82], "Si92": [0.65, 3.41, 10.5], "Si94": [4.76, 7.01, 10.47], "Si95": [0.17, 3.56, 4.86], "Si98": [10.04, 1.35, 9.53], "Si99": [6.49, 1.59, 0.32], "Si105": [7.61, 11.63, 11.03], "Ag108": [6.15, 4.31, 10.35]}}, {"charge": "−1", "unpaired_electrons": 0, "carriers": "on or beside the defect", "lowest_of_the_charges_tried_at_fermi_levels": "above 2.49 eV and below 4.52 eV", "formation_energy_in_r2scan_ev": 14.03, "correction_included_in_hse06_ev": 0.33, "bonds_of_the_added_Ag": "O at 1.96, O at 1.98, O at 2.00, O at 2.01 Å", "other_minima": [{"uncorrected_energy_over_this_in_hse06_ev": 0.28, "unpaired_electrons": 2}], "unpaired_electrons_tried_in_either_method": [0, 2], "starts": {"HSE06": 2, "r²SCAN": 20}, "largest_force_ev_per_angstrom": 0.032, "relaxed_positions_of_atoms_that_moved_over_0.15_angstrom": {"O4": [1.13, 4.66, 4.1], "O5": [5.74, 3.42, 5.79], "O9": [1.37, 7.26, 3.8], "O13": [10.32, 5.4, 7.27], "O14": [9.75, 6.46, 12.19], "O19": [5.21, 1.58, 0.94], "O22": [8.98, 4.38, 2.25], "O23": [4.39, 10.22, 8.85], "O24": [0.17, 2.18, 4.04], "O25": [6.15, 5.8, 6.74], "O28": [5.63, 3.86, 8.44], "O31": [6.26, 6.36, 9.99], "O34": [4.63, 4.11, 1.43], "O35": [8.75, 10.46, 11.39], "O39": [8.45, 0.81, 9.53], "O40": [8.02, 3.98, 7.02], "O41": [9.07, 6.96, 2.54], "O42": [0.84, 3.28, 6.31], "O43": [11.24, 4.64, 11.15], "O45": [4.95, 8.5, 10.7], "O46": [10.04, 3.92, 5.18], "O50": [8.59, 4.65, 10.71], "O51": [8.47, 6.04, 5.52], "O53": [10.69, 8.05, 7.65], "O57": [2.55, 5.66, 2.03], "O58": [6.62, 2.58, 10.58], "O59": [7.54, 2.56, 1.09], "O61": [9.42, 1.81, 2.66], "O64": [10.66, 11.68, 10.11], "O66": [7.26, 0.51, 11.91], "O67": [11.31, 5.62, 2.2], "O68": [4.76, 2.48, 3.47], "O69": [4.25, 11.02, 11.35], "Si76": [9.89, 5.54, 10.87], "Si80": [6.37, 4.22, 7.06], "Si82": [9.2, 4.81, 6.27], "Si85": [8.3, 2.94, 2.44], "Si86": [6.99, 6.69, 5.72], "Si90": [4.4, 2.59, 1.9], "Si95": [0.19, 3.58, 4.86], "Si99": [6.62, 1.66, 0.11], "Si105": [7.61, 11.53, 10.96], "Ag108": [6.73, 4.44, 10.0]}}, {"charge": "−2", "unpaired_electrons": 1, "carriers": "on or beside the defect", "lowest_of_the_charges_tried_at_fermi_levels": "above 4.52 eV", "formation_energy_in_r2scan_ev": 17.89, "correction_included_in_hse06_ev": 1.55, "bonds_of_the_added_Ag": "O at 2.06, O at 2.08, O at 2.11, O at 2.30 Å", "atoms_with_most_spin": [{"atom": "Ag108", "spin": 0.57}, {"atom": "O28", "spin": 0.16, "from_the_added_atom_angstrom": 2.1, "bonds": "Si at 1.55, Ag at 2.11 Å"}, {"atom": "O58", "spin": 0.11, "from_the_added_atom_angstrom": 2.1, "bonds": "Si at 1.56, Ag at 2.06 Å"}], "unpaired_electrons_tried_in_either_method": [1], "starts": {"HSE06": 1, "r²SCAN": 14}, "largest_force_ev_per_angstrom": 0.036, "relaxed_positions_of_atoms_that_moved_over_0.15_angstrom": {"O3": [10.72, 2.22, 10.68], "O4": [1.12, 4.64, 4.1], "O5": [5.86, 3.47, 5.77], "O7": [4.7, 10.98, 3.89], "O11": [3.91, 6.47, 11.76], "O12": [4.95, 10.27, 6.34], "O13": [10.46, 5.39, 7.25], "O14": [9.73, 6.29, 12.09], "O19": [5.26, 1.45, 1.33], "O20": [6.48, 10.81, 10.25], "O22": [8.97, 4.38, 2.25], "O23": [4.41, 10.35, 8.85], "O24": [0.13, 2.17, 4.04], "O25": [6.26, 5.79, 6.85], "O27": [5.09, 6.37, 2.07], "O28": [5.74, 3.69, 8.4], "O31": [6.24, 6.42, 10.34], "O32": [1.41, 6.56, 7.89], "O34": [4.5, 4.01, 1.28], "O35": [8.71, 10.48, 11.36], "O36": [2.38, 0.49, 12.35], "O37": [7.28, 2.87, 3.65], "O39": [8.47, 1.0, 9.75], "O40": [8.12, 3.96, 7.01], "O42": [0.82, 3.27, 6.31], "O43": [11.48, 4.66, 11.15], "O45": [4.9, 8.66, 10.75], "O46": [10.05, 3.95, 5.16], "O48": [3.12, 8.55, 7.43], "O50": [8.91, 4.5, 10.26], "O51": [8.55, 6.09, 5.6], "O53": [10.77, 8.03, 7.58], "O54": [10.61, 6.51, 9.63], "O55": [5.99, 0.97, 5.07], "O56": [10.42, 1.95, 8.08], "O57": [2.56, 5.64, 2.11], "O58": [6.16, 2.45, 10.8], "O59": [7.53, 2.6, 1.02], "O60": [2.79, 2.17, 1.89], "O61": [9.38, 1.8, 2.63], "O66": [7.28, 0.47, 12.09], "O68": [4.67, 2.7, 3.59], "O69": [4.17, 11.15, 11.34], "O71": [1.84, 2.88, 11.37], "Si76": [10.06, 5.43, 10.73], "Si79": [5.0, 10.19, 10.32], "Si80": [6.47, 4.18, 7.11], "Si81": [5.97, 2.5, 4.53], "Si82": [9.28, 4.82, 6.3], "Si85": [8.27, 2.94, 2.38], "Si86": [7.05, 6.68, 5.8], "Si92": [0.59, 3.44, 10.51], "Si94": [4.81, 7.02, 10.49], "Si95": [0.18, 3.57, 4.86], "Si98": [10.02, 1.34, 9.53], "Si99": [6.5, 1.58, 0.26], "Si105": [7.59, 11.62, 11.06], "Ag108": [6.62, 4.37, 10.2]}}], "notes_on_the_results": {"warnings": ["HSE06 often shares a hole between two O in silica, as at five of our six sites of Al there, where spin resonance finds it on one."]}}